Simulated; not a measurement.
{"formula": "Mg2RhAg", "space_group": "P4/mmm", "property": "relaxed structure and formation energy", "method": {"name": "r²SCAN", "program": "our DFT code", "known_error": "On alloys and other crystals with few anions or none in our tests, it missed measured formation enthalpies by 0.05 eV per atom and volumes by 1.5% on average. Its competing phases and elements may have used any of our builds. Put on one zero, their energies agreed within 0.13 meV per atom in nine of ten, but about one magnetic run in fifty ended in another state."}, "notes": ["A learned potential took the relaxation's first steps, and DFT finished it. No distortion of lower symmetry was looked for, except any that an order of spins or orbitals brings, so the crystal may be unstable against one.", "The hull is built from a list of measured and predicted phases of these elements, in the same method. Most of those were relaxed by a learned potential and then loosely by DFT, which in a few left the potential's cell as it was.", "In our tests the cohesive energies of 22 transition metals missed by 0.4 eV per atom on average, and a compound carries its elements' errors in proportion.", "The states at the Fermi level are averaged over about 0.1 eV.", "The formation energy is relative to hcp Mg, fcc Rh and fcc Ag."], "structure": {"cell": {"a": 3.183, "c": 6.427}, "sites": [["Mg", "2g", 0, 0, 0.2252], ["Rh", "1c", 0.5, 0.5, 0], ["Ag", "1d", 0.5, 0.5, 0.5]], "relaxed_in": "r²SCAN", "before_relaxation": {"source": "a calculated one from the Open Quantum Materials Database", "space_group": "P4/mmm", "cell": {"a": 3.201, "c": 6.487}, "sites": [["Mg", "2g", 0, 0, 0.2251], ["Rh", "1c", 0.5, 0.5, 0], ["Ag", "1d", 0.5, 0.5, 0.5]]}}, "values": {"formation_energy_eV_per_atom": -0.383, "energy_above_hull_meV_per_atom": 0, "cohesive_energy_eV_per_atom": 3.32, "band_gap_eV": 0.0, "states_at_fermi_level_per_eV_per_atom": 0.3, "unenhanced_sommerfeld_coefficient_mJ_per_K2_per_mol_of_atoms": 0.72, "density_g_per_cm3": 6.61, "volume_Å3_per_atom": 16.28, "magnetic_order": "none", "dimensions_of_bonding": 3, "is_polar": false, "nearest_neighbours_Å": {"Mg–Rh": 2.68, "Mg–Ag": 2.86}, "neighbours": {"Mg": "4 Rh at 2.68 Å, 4 Ag at 2.86 Å and 5 Mg (1 at 2.90 and 4 at 3.18 Å)", "Rh": "8 Mg at 2.68 Å, 4 Rh at 3.18 Å and 2 Ag at 3.21 Å", "Ag": "8 Mg at 2.86 Å, 4 Ag at 3.18 Å and 2 Rh at 3.21 Å"}, "lowest_mixture_of_other_formulas": [{"formula": "Mg3Rh2Ag", "space_group": "Cmmm", "share_of_atoms": 0.75, "formation_energy_eV_per_atom": -0.437, "structure_is_from": "Alexandria"}, {"formula": "MgAg", "space_group": "Pm-3m", "share_of_atoms": 0.25, "formation_energy_eV_per_atom": -0.211, "structure_is_from": "the Materials Project"}], "energy_above_that_mixture_meV_per_atom": -2}, "notes_on_the_results": {"notes": ["An estimate puts this formula's other structure higher. It rests on a stored DFT result in VASP's r²SCAN, shifted by a fit to the scale of our DFT code's r²SCAN. Only the shift depends on a structure that a learned potential relaxed. The nearest is in space group Fm-3m, and is estimated to lie about 15 meV per atom higher.", "The relaxed crystal is itself among the listed phases, one from OQMD.", "No lower state came from starting with parallel or opposed spins."]}, "run_times": {"relaxation_and_ground_state": ["The learned potential PET-MAD, first guess at the structure, which DFT may not use (4 atoms): 19 s on 4 vCPUs (AMD EPYC).", "Our DFT code, r²SCAN single point, 10 runs: from 4 s (4 atoms, 486 k-points, light settings) to 23 s (8 atoms, 256 k-points, spin-polarised, light settings) on 4 vCPUs, summing to 80 s.", "Our DFT code, r²SCAN relaxation, 2 runs (4 atoms): 6 s (576 k-points, 6 steps) and 33 s (3,150 k-points, 7 steps) on 4 vCPUs (Intel Xeon).", "Our DFT code, r²SCAN single point with band energies (4 atoms, 648 k-points, bands at 306 k-points): 13 s on 4 vCPUs (Intel Xeon Platinum 8259CL).", "Together these used 10 vCPU-minutes."]}}